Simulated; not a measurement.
{"formula": "LaCo2GaN", "space_group": "Cmcm", "property": "magnetic ground state among collinear orders", "method": {"name": "r²SCAN", "program": "dft", "known_error": "On metals of V to Ni other than oxides and halides in our tests, it told rightly whether a magnet has a net moment or is an antiferromagnet in 82 of 96, made strong magnets' net moments 14% too large on average, and gave moments to 13 of 22 that have no magnetic order. Its competing phases and elements may have used any of our builds. Put on one zero, their energies agreed within 0.13 meV per atom in nine of ten, but about one magnetic run in fifty ended in another state."}, "notes": ["The moments are spins alone, and a site's is that within a sphere whose radius is about 0.4 of its atom's shortest bond.", "Plain r²SCAN's moments in the antiferromagnetic metals that we tested were about right where the measured ones are large, but 1 to 2 μB too high where those are about 2 μB or less. Plain r²SCAN also gives moments, small or large, to many metals that have no magnetic order.", "r²SCAN puts the magnetic metals Cr, Fe and Co too low in energy beside many of their compounds, so this crystal's energy above the hull may be too high."], "caution": "Some of these results are doubtful; see the notes after them.", "values": {"magnetic_order": "antiferromagnetic", "kind_of_order_is_decided_in_this_method": true, "net_moment_μB_per_formula_unit": 0.0, "site_moments_μB": {"Co": [1.34, -1.34]}, "list_of_orders": [{"order": "the ground state's order (spins opposed in none of the Co–Co pairs at 2.47 Å, half at 2.95 Å and all at 3.68 Å)", "energy_meV_per_magnetic_atom": -18.9}, {"order": "spins opposed in none of the Co–Co pairs at 2.47 Å, none at 2.95 Å and all at 3.68 Å", "energy_meV_per_magnetic_atom": -17.3}, {"order": "parallel spins", "energy_meV_per_magnetic_atom": 0}, {"order": "spins opposed in none of the Co–Co pairs at 2.47 Å, half at 2.95 Å and none at 3.68 Å", "energy_meV_per_magnetic_atom": 7.4}]}, "structure": {"cell": {"a": 3.916, "b": 11.087, "c": 6.882}, "sites": [["La", "4c", 0, 0.4445, 0.25], ["Co", "8f", 0, 0.1587, 0.0616], ["Ga", "4c", 0, 0.7249, 0.25], ["N", "4a", 0, 0, 0]], "relaxed_in": "r²SCAN", "starting_structure": "a calculated one from the Alexandria database"}, "ground_state": {"method": "r²SCAN", "program": "dft", "energy_above_hull_meV_per_atom": 137}, "notes_on_the_results": {"notes": ["By their coarse meshes of k-points, the list's energies can be several meV off.", "Spins are parallel out to 2.59 Å, and opposed in half of the Co–Co pairs at 2.94 Å and in all at 3.62 Å. The spins form (110) layers 1.2 to 2.5 Å apart, two up and two down. The pairs that N bridges at over 140° are Co–N–Co at 3.62 Å (180°), all opposed.", "This is the lowest state found from 14 collinear starts. The list's distances and energies, per Co, are from rougher runs with fewer k-points, on the structure relaxed from parallel spins. With the two compared states relaxed and with the full k-points, this state lies 40 meV per Co below parallel spins. The list leaves out further states, from +44 up.", "In its magnetic order, a distortion strains the crystal by up to 0.2% and shifts atoms by up to 0.02 Å, which is averaged out in the structure that is given."]}}